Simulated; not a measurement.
{"series": "Exchange of OMe in M(OMe)4 with H2S, in the gas", "what_changes": "the central atom, M", "about": "These values are gathered from the members' own records, and the series may have further members that aren't given here. A pair of members is compared in the methods that have both. The methods disagree on it if two put it in opposite orders, each by more than any stated margin, and it's otherwise too close to tell if one is within that margin. Signs are counted likewise. A percentage is null where the mean size is within the margin. Agreement between methods doesn't show that they're right.", "quantities": [{"quantity": "the reaction's enthalpy at 298 K, in kJ/mol", "methods_and_checks": ["Single points, in Gaussian bases, on PBE0-D3(BJ) structures, with shared vibrational and spin–orbit terms. CCSD(T) is in a triple-zeta basis, with MP2's correction to quadruple zeta. A member may never have been made. The check that follows covers only the members that are marked as within it. On 30 measured exchange enthalpies (nearly all the mean, per ligand, of replacing all of a centre's halides, methyls or hydrides with HF or water), ωB97M-V is off by a mean of 5 kJ/mol (11%), and passes the marks that were set beforehand."], "members": [{"member": "Ti(OMe)4", "ωB97M-V": 32.0, "PBE0-D3(BJ)": 25.3, "r²SCAN-D4": 30.8, "ωB97M(2)": 28.0, "CCSD(T)": 30.6}, {"member": "Zr(OMe)4", "ωB97M-V": 36.6, "PBE0-D3(BJ)": 29.0, "r²SCAN-D4": 32.6, "ωB97M(2)": 34.8, "CCSD(T)": 35.5}, {"member": "Hf(OMe)4", "ωB97M-V": 34.1, "PBE0-D3(BJ)": 27.2, "r²SCAN-D4": 32.3, "ωB97M(2)": 32.9, "CCSD(T)": 38.5}, {"member": "Si(OMe)4", "ωB97M-V": 57.6, "PBE0-D3(BJ)": 47.1, "r²SCAN-D4": 55.4, "ωB97M(2)": 56.5, "CCSD(T)": 60.4}, {"member": "Ge(OMe)4", "ωB97M-V": -5.6, "PBE0-D3(BJ)": -14.7, "r²SCAN-D4": -7.7, "ωB97M(2)": -4.7, "CCSD(T)": -2.5}, {"member": "Sn(OMe)4", "ωB97M-V": -39.9, "PBE0-D3(BJ)": -47.9, "r²SCAN-D4": -40.1, "ωB97M(2)": -38.0, "CCSD(T)": -37.3}], "agreement": {"margin": 4.0, "all methods": {"on_each_member's_sign": {"agree": 5, "disagree": 0, "too_close_to_tell": 1}, "on_each_pair's_order": {"agree": 12, "disagree": 0, "too_close_to_tell": 3}}, "PBE0-D3(BJ) against ωB97M-V": {"on_each_member's_sign": {"agree": 6, "disagree": 0}, "on_each_pair's_order": {"agree": 12, "disagree": 0, "too_close_to_tell": 3}, "mean_difference": -8.13, "mean_absolute_difference_as_percent_of_the_mean_size": 23.7, "mean_absolute_difference_in_changes_between_members_as_percent_of_their_mean_size": 4.2}, "r²SCAN-D4 against ωB97M-V": {"on_each_member's_sign": {"agree": 6, "disagree": 0}, "on_each_pair's_order": {"agree": 12, "disagree": 0, "too_close_to_tell": 3}, "mean_difference": -1.92, "mean_absolute_difference_as_percent_of_the_mean_size": 5.6, "mean_absolute_difference_in_changes_between_members_as_percent_of_their_mean_size": 3.6}, "ωB97M(2) against ωB97M-V": {"on_each_member's_sign": {"agree": 6, "disagree": 0}, "on_each_pair's_order": {"agree": 13, "disagree": 0, "too_close_to_tell": 2}, "mean_difference": -0.883, "mean_absolute_difference_as_percent_of_the_mean_size": 5.3, "mean_absolute_difference_in_changes_between_members_as_percent_of_their_mean_size": 6.1}, "CCSD(T) against ωB97M-V": {"on_each_member's_sign": {"agree": 5, "disagree": 0, "too_close_to_tell": 1}, "on_each_pair's_order": {"agree": 13, "disagree": 0, "too_close_to_tell": 2}, "mean_difference": 1.73, "mean_absolute_difference_as_percent_of_the_mean_size": 7.5, "mean_absolute_difference_in_changes_between_members_as_percent_of_their_mean_size": 6.8}}}, {"quantity": "the saddle point's enthalpy over the separate reactants at 298 K, in kJ/mol", "methods_and_checks": ["Single points, in Gaussian bases, on PBE0-D3(BJ) structures, with shared vibrational and spin–orbit terms. CCSD(T) is in a triple-zeta basis, with MP2's correction to quadruple zeta. A member may never have been made. The check that follows covers only the members that are marked as within it. A check on 9 measured activation energies (of β-hydride elimination from alkyls of B, Al and Ga, and of the decay of SiH4, Si2H6 and GeH4) missed its marks, as only 5 gave a saddle in PBE0. With ωB97M-V added for such saddles, 9 of the same cases give one, and ωB97M-V is off by a mean of 10 kJ/mol (6.3%), and most on Si2H6, whose saddle lies under its products. Its changes between like molecules are 83% off, and too few are clear for a verdict. Any complex of the two reactants isn't calculated here. Where a Lewis acid meets a base such as NH3 or H2O, the barrier from their complex can be higher by 100 kJ/mol or more."], "members": [{"member": "Ti(OMe)4", "note": "In enthalpy the saddle lies below the separate products, so parting those takes more than this barrier.", "ωB97M-V": 31.3, "PBE0-D3(BJ)": 17.8, "r²SCAN-D4": 13.2, "ωB97M(2)": 27.0, "CCSD(T)": 25.9}, {"member": "Zr(OMe)4", "note": "In enthalpy the saddle lies below the separate products, so parting those takes more than this barrier.", "ωB97M-V": 14.5, "PBE0-D3(BJ)": 2.0, "r²SCAN-D4": -2.5, "ωB97M(2)": 13.4, "CCSD(T)": 13.3}, {"member": "Hf(OMe)4", "note": "In enthalpy the saddle lies below the separate products, so parting those takes more than this barrier.", "ωB97M-V": 14.0, "PBE0-D3(BJ)": 2.2, "r²SCAN-D4": -1.4, "ωB97M(2)": 12.8, "CCSD(T)": 15.8}, {"member": "Si(OMe)4", "ωB97M-V": 124.7, "PBE0-D3(BJ)": 111.6, "r²SCAN-D4": 114.0, "ωB97M(2)": 128.7, "CCSD(T)": 131.5}, {"member": "Ge(OMe)4", "ωB97M-V": 72.7, "PBE0-D3(BJ)": 56.2, "r²SCAN-D4": 49.8, "ωB97M(2)": 74.8, "CCSD(T)": 78.4}, {"member": "Sn(OMe)4", "note": "The saddle lies below the separate reactants, which first bind to each other.", "ωB97M-V": -1.6, "PBE0-D3(BJ)": -16.7, "r²SCAN-D4": -23.6, "ωB97M(2)": -0.8, "CCSD(T)": 1.2}], "agreement": {"margin": 4.0, "all methods": {"on_each_member's_sign": {"agree": 3, "disagree": 0, "too_close_to_tell": 3}, "on_each_pair's_order": {"agree": 14, "disagree": 0, "too_close_to_tell": 1}}, "PBE0-D3(BJ) against ωB97M-V": {"on_each_member's_sign": {"agree": 3, "disagree": 0, "too_close_to_tell": 3}, "on_each_pair's_order": {"agree": 14, "disagree": 0, "too_close_to_tell": 1}, "mean_difference": -13.8, "mean_absolute_difference_as_percent_of_the_mean_size": 31.9, "mean_absolute_difference_in_changes_between_members_as_percent_of_their_mean_size": 3.8}, "r²SCAN-D4 against ωB97M-V": {"on_each_member's_sign": {"agree": 3, "disagree": 0, "too_close_to_tell": 3}, "on_each_pair's_order": {"agree": 14, "disagree": 0, "too_close_to_tell": 1}, "mean_difference": -17.7, "mean_absolute_difference_as_percent_of_the_mean_size": 41.0, "mean_absolute_difference_in_changes_between_members_as_percent_of_their_mean_size": 9.9}, "ωB97M(2) against ωB97M-V": {"on_each_member's_sign": {"agree": 5, "disagree": 0, "too_close_to_tell": 1}, "on_each_pair's_order": {"agree": 14, "disagree": 0, "too_close_to_tell": 1}, "mean_difference": 0.05, "mean_absolute_difference_as_percent_of_the_mean_size": 5.2, "mean_absolute_difference_in_changes_between_members_as_percent_of_their_mean_size": 6.5}, "CCSD(T) against ωB97M-V": {"on_each_member's_sign": {"agree": 5, "disagree": 0, "too_close_to_tell": 1}, "on_each_pair's_order": {"agree": 14, "disagree": 0, "too_close_to_tell": 1}, "mean_difference": 1.75, "mean_absolute_difference_as_percent_of_the_mean_size": 9.2, "mean_absolute_difference_in_changes_between_members_as_percent_of_their_mean_size": 10.0}}}]}